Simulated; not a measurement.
{"material": "Mo₀.₅W₀.₅S₂ on WS₂", "family": "stacked monolayers of transition-metal dichalcogenides", "design": {"first": "WS2", "second": "Mo0.5W0.5S2"}, "what": "The band offsets of one monolayer on another. The barrier for an electron is the second sheet's conduction edge less the first's, and for a hole the first's valence edge less the second's. Where a sheet's two faces are of different elements, the one named last faces the other sheet. A polar sheet's free structure may be given either way up. No sheet's stability was tested. Structures are Cartesian, in Å.", "method": "Each free sheet is relaxed in r²SCAN+rVV10 within its structure type, after a rough relaxation in PBEsol. Its band edges against the vacuum are HSE06's, with r²SCAN's shift by spin–orbit coupling. A slightly strained common cell, relaxed in r²SCAN+rVV10, adds the dipole that joining makes. It stands for a twisted or incommensurate stack, on which the spacing and binding depend. The sheets' mixing of states and screening of each other are left out, as are excitons, and an alloy is one ordered cell. All is in VASP, without spin polarisation.", "check_against_measurements": {"summary": "Five measured barriers for electrons, all between dichalcogenides of Mo, W or Pt, were missed by 0.07 eV on average, and the difference between two that share a sheet by 0.13 eV, against 0.29 for predicting no change. Three are differences of excitons' energies that neglect their binding, so are probably too small (Baranowski 2017, Catanzaro 2023, Zhao 2024), one is converted from a valence offset (Li 2021, with Goryca 2019's gaps), and the only one from tunnelling spectra was missed by 0.26 eV (Zhang 2025). No polar sheet, no sheet of Zr, Hf or Pd, and no gap or binding energy was checked.", "properties": {"barrier for electrons": {"bar": "missed, with only five measured junctions and four independent changes, where it asks for six of each (their error in a change was 0.13 eV, against 0.29 for predicting none)", "least_change_taken_as_resolved": "0.3 eV"}}, "failed": {"barrier for holes": "an error in a change of 1.12 eV, against a bar of 0.35 and 1.07 for predicting no change, mostly through three doubtful measurements among nine"}}, "caution": "Some of these results are doubtful; see the notes after them.", "first": {"name": "WS2", "formula": "WS2", "structure_type": "trigonal prisms, like MoS₂", "edges_against_the_facing_vacuum_eV": {"r2SCAN": {"valence": -5.894, "conduction": -3.929}, "HSE06": {"valence": -6.093, "conduction": -3.777}, "HSE06_with_spin_orbit_shift": {"valence": -5.878, "conduction": -3.834}}, "edges_in_this_cell's_zone": ["K", "K"], "gap_eV": 2.044, "least_direct_gap_eV": 2.044, "vacuum_rise_from_far_to_facing_side_eV": -0.0, "before_relaxing": {"symbols": ["S", "W", "S"], "cell": [[3.1702, 0.0, 0.0], [-1.5851, 2.745474, 0.0], [0.0, 0.0, 17.166287]], "positions": [[0.0, 1.830316, 7.0], [0.0, 0.0, 8.583144], [0.0, 1.830316, 10.166287]]}, "relaxed": {"symbols": ["S", "W", "S"], "cell": [[3.173337, 0.0, 0.0], [-1.586668, 2.74819, 0.0], [0.0, 0.0, 17.126216]], "positions": [[-0.0, 1.832127, 7.0], [-0.0, 0.0, 8.563108], [-0.0, 1.832127, 10.126216]]}}, "second": {"name": "Mo0.5W0.5S2", "formula": "MoWS4", "structure_type": "trigonal prisms, with the metals ordered in a 2×2 cell", "edges_against_the_facing_vacuum_eV": {"r2SCAN": {"valence": -6.015, "conduction": -4.175}, "HSE06": {"valence": -6.237, "conduction": -4.026}, "HSE06_with_spin_orbit_shift": {"valence": -6.098, "conduction": -4.047}}, "edges_in_this_cell's_zone": ["K", "K"], "gap_eV": 2.051, "least_direct_gap_eV": 2.051, "vacuum_rise_from_far_to_facing_side_eV": 0.0, "before_relaxing": {"symbols": ["S", "Mo", "S", "S", "Mo", "S", "S", "W", "S", "S", "W", "S"], "cell": [[6.3142, 0.0, 0.0], [-3.1571, 5.468258, 0.0], [0.0, 0.0, 17.153204]], "positions": [[-0.0, 1.822753, 7.0], [0.0, 0.0, 8.576602], [-0.0, 1.822753, 10.153204], [-1.57855, 4.556881, 7.0], [-1.57855, 2.734129, 8.576602], [-1.57855, 4.556881, 10.153204], [3.1571, 1.822753, 7.0], [3.1571, 0.0, 8.576602], [3.1571, 1.822753, 10.153204], [1.57855, 4.556881, 7.0], [1.57855, 2.734129, 8.576602], [1.57855, 4.556881, 10.153204]]}, "relaxed": {"symbols": ["S", "Mo", "S", "S", "Mo", "S", "S", "W", "S", "S", "W", "S"], "cell": [[6.349885, 0.000298, 0.0], [-3.174685, 5.498715, 0.0], [0.0, 0.0, 17.119215]], "positions": [[0.002468, 1.83433, 7.0], [0.004849, 0.0028, 8.559608], [0.002468, 1.83433, 10.119215], [-1.584874, 4.583688, 7.0], [-1.582493, 2.752157, 8.559608], [-1.584874, 4.583688, 10.119215], [3.172849, 1.831845, 7.001734], [-0.004997, 5.49583, 8.559608], [3.172849, 1.831845, 10.117481], [1.585507, 4.581203, 7.001734], [1.582345, 2.746472, 8.559608], [1.585507, 4.581203, 10.117481]]}}, "alignment": "type II, with electrons in Mo₀.₅W₀.₅S₂ and holes in WS₂, 1.82 eV apart", "barriers_from_first_into_second_eV": {"electron": -0.221, "hole": 0.228}, "stack": {"principal_strains": [[-0.0192, -0.0192], [0.0204, 0.0203]], "spacing_A": 3.405, "rigid_binding_meV_per_A2": 17.94, "rise_of_second_sheet_by_the_dipole_eV": -0.008, "before_relaxing": {"symbols": ["S", "W", "S", "S", "W", "S", "S", "W", "S", "S", "W", "S", "S", "W", "S", "S", "W", "S", "S", "W", "S", "S", "W", "S", "S", "W", "S", "S", "W", "S", "S", "W", "S", "S", "W", "S", "S", "W", "S", "S", "Mo", "S", "S", "Mo", "S", "S", "W", "S", "S", "W", "S", "S", "Mo", "S", "S", "Mo", "S", "S", "W", "S", "S", "W", "S", "S", "Mo", "S", "S", "Mo", "S", "S", "W", "S", "S", "W", "S"], "cell": [[11.221873, 0.0, 0.0], [5.611375, 9.71868, 0.0], [0.0, 0.0, 23.647431]], "positions": [[9.92739, 7.725105, 7.0], [8.632615, 8.97109, 8.563108], [9.92739, 7.725105, 10.126216], [12.94863, 6.977514, 7.0], [11.653854, 8.223499, 8.563108], [12.94863, 6.977514, 10.126216], [4.747997, 6.229923, 7.0], [14.675094, 7.475908, 8.563108], [4.747997, 6.229923, 10.126216], [7.769237, 5.482333, 7.0], [6.474461, 6.728317, 8.563108], [7.769237, 5.482333, 10.126216], [10.790476, 4.734742, 7.0], [9.495701, 5.980726, 8.563108], [10.790476, 4.734742, 10.126216], [2.589843, 3.987151, 7.0], [12.51694, 5.233136, 8.563108], [2.589843, 3.987151, 10.126216], [5.611083, 3.23956, 7.0], [4.316307, 4.485545, 8.563108], [5.611083, 3.23956, 10.126216], [8.632323, 2.491969, 7.0], [7.337547, 3.737954, 8.563108], [8.632323, 2.491969, 10.126216], [11.653562, 1.744379, 7.0], [10.358787, 2.990363, 8.563108], [11.653562, 1.744379, 10.126216], [3.452929, 0.996788, 7.0], [2.158154, 2.242772, 8.563108], [3.452929, 0.996788, 10.126216], [6.474169, 0.249197, 7.0], [5.179393, 1.495182, 8.563108], [6.474169, 0.249197, 10.126216], [15.106784, 9.220287, 7.0], [8.200633, 0.747591, 8.563108], [15.106784, 9.220287, 10.126216], [6.906151, 8.472696, 7.0], [0.0, 0.0, 8.563108], [6.906151, 8.472696, 10.126216], [12.465845, 5.02691, 16.647431], [11.529309, 6.644172, 15.087823], [12.465845, 5.02691, 13.528216], [4.049367, 3.407129, 16.647431], [3.11283, 5.024392, 15.087823], [4.049367, 3.407129, 13.528216], [9.66299, 3.411784, 16.645697], [3.118637, 1.795142, 15.087823], [9.66299, 3.411784, 13.52995], [1.246513, 1.792003, 16.645697], [11.535114, 3.414922, 15.087823], [1.246513, 1.792003, 13.52995], [6.854762, 1.78735, 16.647431], [5.918226, 3.404612, 15.087823], [6.854762, 1.78735, 13.528216], [15.271532, 9.886249, 16.647431], [8.723621, 1.784832, 15.087823], [15.271532, 9.886249, 13.528216], [4.051908, 0.172224, 16.645697], [14.340802, 8.274262, 15.087823], [4.051908, 0.172224, 13.52995], [12.468678, 8.271124, 16.645697], [5.924032, 0.175362, 15.087823], [12.468678, 8.271124, 13.52995], [6.855054, 8.26647, 16.647431], [5.918518, 9.883733, 15.087823], [6.855054, 8.26647, 13.528216], [9.660449, 6.646689, 16.647431], [8.723913, 8.263953, 15.087823], [9.660449, 6.646689, 13.528216], [4.0522, 6.651344, 16.645697], [8.729719, 5.034702, 15.087823], [4.0522, 6.651344, 13.52995], [6.857595, 5.031564, 16.645697], [5.924324, 6.654483, 15.087823], [6.857595, 5.031564, 13.52995]]}, "relaxed": {"symbols": ["S", "W", "S", "S", "W", "S", "S", "W", "S", "S", "W", "S", "S", "W", "S", "S", "W", "S", "S", "W", "S", "S", "W", "S", "S", "W", "S", "S", "W", "S", "S", "W", "S", "S", "W", "S", "S", "W", "S", "S", "Mo", "S", "S", "Mo", "S", "S", "W", "S", "S", "W", "S", "S", "Mo", "S", "S", "Mo", "S", "S", "W", "S", "S", "W", "S", "S", "Mo", "S", "S", "Mo", "S", "S", "W", "S", "S", "W", "S"], "cell": [[11.221873, 0.0, 0.0], [5.611375, 9.71868, 0.0], [0.0, 0.0, 23.65579]], "positions": [[9.927475, 7.724603, 7.000674], [8.633303, 8.971805, 8.584076], [9.928648, 7.727724, 10.170475], [12.947887, 6.97762, 7.00085], [11.654451, 8.223611, 8.585914], [12.949142, 6.974925, 10.172115], [4.747906, 6.22989, 7.000992], [14.67459, 7.47445, 8.584448], [4.750303, 6.22829, 10.168243], [7.769166, 5.482319, 7.001171], [6.474904, 6.7278, 8.583686], [7.772118, 5.484076, 10.170146], [10.790598, 4.735224, 7.000889], [9.496195, 5.981455, 8.585458], [10.78971, 4.735872, 10.173185], [2.589654, 3.98708, 7.001464], [12.516581, 5.232571, 8.586016], [2.588467, 3.986974, 10.17283], [5.61097, 3.239468, 7.001254], [4.316231, 4.484821, 8.585669], [5.61182, 3.239839, 10.172275], [8.632141, 2.491881, 7.001473], [7.337745, 3.737888, 8.586089], [8.631792, 2.491076, 10.172326], [11.652721, 1.743986, 7.000543], [10.357688, 2.991146, 8.585367], [11.650335, 1.744253, 10.167903], [3.452715, 0.99675, 7.001231], [2.157428, 2.24324, 8.585055], [3.450733, 0.999115, 10.16991], [6.474013, 0.249178, 7.001522], [5.179262, 1.495375, 8.586278], [6.473782, 0.248278, 10.173062], [15.107104, 9.220018, 7.00038], [8.199845, 0.747509, 8.585545], [15.105856, 9.217167, 10.166945], [6.905903, 8.473291, 7.0], [-0.00096, 0.000108, 8.583634], [6.905911, 8.473704, 10.163407], [12.464605, 5.025336, 16.65486], [11.528642, 6.642807, 15.114369], [12.46516, 5.025737, 13.571297], [4.048035, 3.405541, 16.655021], [3.111537, 5.0231, 15.114815], [4.048867, 3.404999, 13.572222], [9.664417, 3.413659, 16.652432], [3.120619, 1.796096, 15.114799], [9.665233, 3.413679, 13.575175], [1.247787, 1.793702, 16.652788], [11.536617, 3.416477, 15.113991], [1.251931, 1.793962, 13.578585], [6.853675, 1.785783, 16.654967], [5.917052, 3.403156, 15.115541], [6.853792, 1.786446, 13.571776], [9.659237, 0.166037, 16.655469], [8.722812, 1.784563, 15.115579], [9.659656, 0.169444, 13.577297], [4.053204, 0.173853, 16.652697], [14.341421, 8.276078, 15.114819], [4.055434, 0.171856, 13.577223], [12.470135, 8.272892, 16.652338], [5.925627, 0.176587, 15.114589], [12.46907, 8.274441, 13.575192], [6.853946, 8.264937, 16.65579], [0.306673, 0.164382, 15.11633], [6.854054, 8.263217, 13.580276], [9.659316, 6.64514, 16.655083], [8.723724, 8.262022, 15.115898], [9.658664, 6.641852, 13.573461], [4.05354, 6.653155, 16.652829], [8.730566, 5.03535, 15.114334], [4.050512, 6.655131, 13.578752], [6.858883, 5.033634, 16.652626], [5.924669, 6.655019, 15.115409], [6.856096, 5.031127, 13.577202]]}}, "notes_on_the_results": {"warnings": ["One barrier is too near zero for this method to settle the type of alignment."]}, "run_times": ["r²SCAN+rVV10 relaxation of a free sheet in VASP, on 10×10 k-points (3 atoms): 177 s on 16 vCPUs (AMD EPYC).", "r²SCAN and HSE06 bands of a free sheet in VASP, on 18×18 k-points (3 atoms): 328 s on 16 vCPUs (AMD EPYC).", "r²SCAN bands of a free sheet with spin–orbit coupling in VASP, on 36×36 k-points (3 atoms): 400 s on 16 vCPUs (AMD EPYC).", "r²SCAN+rVV10 relaxation of a free sheet in VASP, on 5×5 k-points (12 atoms): 887 s on 16 vCPUs (AMD EPYC).", "r²SCAN and HSE06 bands of a free sheet in VASP, on 6×6 k-points (12 atoms): 373 s on 60 vCPUs (Intel Xeon).", "r²SCAN bands of a free sheet with spin–orbit coupling in VASP, on 6×6 k-points (12 atoms): 262 s on 60 vCPUs (Intel Xeon).", "r²SCAN+rVV10 search for the stack's spacing in VASP, on 2×2 k-points (75 atoms): 1,312 s on 16 vCPUs (AMD EPYC).", "r²SCAN+rVV10 relaxation of the stack in VASP, on 2×2 k-points (75 atoms): 1,884 s on 16 vCPUs (AMD EPYC).", "r²SCAN+rVV10 energy and dipole of the stack in VASP, on 2×2 k-points (75 atoms): 904 s on 16 vCPUs (AMD EPYC).", "r²SCAN+rVV10 energy and dipole of the stack's lower sheet in VASP, on 2×2 k-points (39 atoms): 905 s on 16 vCPUs (AMD EPYC).", "r²SCAN+rVV10 energy and dipole of the stack's upper sheet in VASP, on 2×2 k-points (36 atoms): 645 s on 16 vCPUs (AMD EPYC)."]}